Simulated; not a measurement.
{"molecule": "RhBr3", "what": "How rhodium tribromide ionises, takes up an electron and breaks into ions, in the gas", "formula": "Br3Rh", "about": "Each species is calculated as one molecule in vacuum, in its lowest form found. Molecules are chosen to fill series, and some have never been made.", "series": ["The ions of MBr3, in the gas", "The ions of RhX3, in the gas", "The ions of RhCl₃₋ₙBrₙ, in the gas", "The ions of RhBrₙ, in the gas", "Ions by the loss of Br from MBr3, in the gas", "Ions by the loss of X from RhX3, in the gas", "Ions by the loss of Br from RhCl₃₋ₙBrₙ, in the gas", "Ions by the loss of Br from RhBrₙ, in the gas"], "method": {"program": "PySCF 2.15.1, with density fitting. Our own code converges most of its orbitals, by direct minimisation, moves the atoms, and does some of its sums in a faster order.", "structures": "Relaxed in ωB97X-D3(BJ) and def2-TZVP (def2-SVP on C and H past 12 atoms), with core potentials beyond Kr, and with diffuse s and p functions for an anion. Differences of its forces gave the harmonic vibrations. Hirshfeld's charges and spins rest on spherical, spin-restricted Hartree–Fock atoms in their ground configurations, with fractional fillings.", "search": "A neutral's shapes, conformers and spins were searched with the learned potential OrbMol-v2, and then with DFT. Each ion was relaxed in its likely spins, first in def2-SVP, from the neutral's structure, from forms that the potential proposed and, with up to 8 atoms, from stretched and bent ones. It's the lowest form that any start reached, even if its bonds changed. Other isomers weren't searched for, and may lie lower. For RhBr3⁺, a low form with other bonds that the search had passed over was then tried in ωB97M-V. Whatever its spin, such a further form is given only if, with the shared terms, it's over 0.05 eV below the first in ωB97M-V, and below it in another functional too.", "energies": "Differences of single points on those structures, with all electrons and scalar relativity (X2C), in x2c-TZVPPall with diffuse s, p and d functions (on H, x2c-TZVPall with a diffuse s). Each electronic state is the lowest found in ωB97X-D3(BJ), and the other methods start from it. Open shells are unrestricted, and so is a singlet where that was found to lower it. The main method is ωB97M-V, whose VV10 term is added after convergence, and B2GP-PLYP is a double hybrid. Each species has the spin that is lowest in ωB97M-V, unless all three other functionals put another lower. PBE0, and r²SCAN more so, tend to spread a hole or an extra electron too widely, which makes such ions too stable. An anion counts only if it holds its electron, in ωB97M-V and at its own structure, since the energy of one that doesn't depends on the basis.", "CCSD(T)": "On BHandHLYP's determinant of the same state, in x2c-QZVPPall with diffuse s to f functions (on H, x2c-TZVPPall with diffuse s and p). The empty orbitals are cut to the natural ones with fillings over about 10⁻⁴, and MP2 adds the rest. The valence is correlated, with the outer core of groups 1 to 12 and the filled d shell of groups 13 and 14. It isn't extrapolated to a complete basis.", "shared_terms": "Every method's value includes the same spin–orbit shift, from two-component X2C with Boettger's screening, in a split-valence basis, with 30% exact and 70% non-collinear Slater exchange, whose spin part is scaled where a transition metal's spin would otherwise change. In tests that scaling itself lowered a state by up to 0.14 eV (2% of an ionisation energy), and which states had it isn't recorded. The shift can also miss much of a degenerate level's lowering, which matters most in small radicals of heavy metals. Adiabatic values and thresholds are for 0 K, with the same unscaled zero-point energies. Vertical ones have none. An affinity is positive where the anion lies below the neutral.", "neutrals_whose_search_was_refined_in_PBE0-D3(BJ)_in_dft": ["RhBr3", "RhBr2"]}, "checks_against_measurements": ["On 24 measured vertical ionisation energies of transition metals' compounds (d⁰ and d¹⁰ halides and oxides, metallocenes and two carbonyls), ωB97M-V is off by a mean of 0.22 eV (2.3%), which passes the limit of 5% that was set beforehand, as do its trends. It had no case like this one, so this counts as unchecked.", "On 23 measured adiabatic ionisation energies of transition metals' compounds (small oxides, carbonyls, Cp compounds and three monofluorides), ωB97M-V is off by a mean of 0.22 eV (2.9%), which passes the limit of 5% that was set beforehand, as do its trends. It had no case like this one, so this counts as unchecked.", "On 36 measured adiabatic electron affinities of transition metals' compounds (mostly oxides and carbonyls, with only two halides), ωB97M-V is off by a mean of 0.20 eV (9.8%), which passes the limit of 12% that was set beforehand, as do its trends. It had no case like this one, so this counts as unchecked.", "On 14 measured vertical detachment energies (two thirds of them of metal halides' closed-shell anions), ωB97M-V is off by a mean of 0.13 eV (2.7%), but that is too few to judge. It gave no value for 1 more. Its mean signed error is -2.0%, and its largest is 0.22 eV. Its differences between related molecules are 17% off, and 5 of the 5 that are clearly not zero have the right sign. The other methods' mean errors are PBE0-D3(BJ) 11.1% on 14, r²SCAN-D4 15.0% on 14, B2GP-PLYP-D3(BJ) 5.4% on 14, CCSD(T) 1.2% on 14.", "On 16 measured thresholds of dissociative ionisation (of halomethanes, three hydrides and three carbonyls), ωB97M-V is off by a mean of 0.25 eV (2.1%), which passes the limit of 3% that was set beforehand, as do its trends. It had no case like this one, so this counts as unchecked.", "Vertical affinities and the other thresholds have no check of their own."], "check_of_the_search": "120 of these molecules, of up to 25 atoms, were drawn at random and calculated again from other starts, with twice the search. Of 63 main-group ones, 59 kept their ionisation energies and adiabatic affinity within 0.05 eV (about 0.5% of an ionisation energy), and in 1 a value changed by over 0.2 eV or only one search found the ion. Of 57 with a transition metal, 54 kept their ionisation energies and adiabatic affinity within 0.05 eV (about 0.5% of an ionisation energy), and in none a value changed by over 0.2 eV or only one search found the ion.", "check_in_a_second_code": "Psi4 1.11 repeated ωB97M-V's single points for 56 small molecules drawn at random, from its own first guess and with no search for the electronic state. Of 99 adiabatic ionisation energies and affinities, 88 agree within 0.02 eV (about 0.2% of an ionisation energy, or 1% of an affinity), and 9 differ by over 0.1 eV. In 8 of those Psi4's total energies are the higher, as they would be if it stopped in a higher state. The median difference is 0.3 meV. ", "doubts": ["Some of these results are doubtful; see the notes after them."], "ionisation": {"vertical_ionisation_energy": {"eV": {"ωB97M-V": 9.64, "PBE0-D3(BJ)": 9.31, "r²SCAN-D4": 9.05, "B2GP-PLYP-D3(BJ)": 9.91, "CCSD(T)": 9.39}, "agreement": "They agree on its sign, and span 0.86 eV (9% of ωB97M-V's).", "of_which_eV": {"spin–orbit": -0.14}}, "adiabatic_ionisation_energy": {"eV": {"ωB97M-V": 9.73, "PBE0-D3(BJ)": 9.19, "r²SCAN-D4": 8.83, "B2GP-PLYP-D3(BJ)": 9.17, "CCSD(T)": 9.41}, "agreement": "They agree on its sign, and span 0.90 eV (9% of ωB97M-V's).", "of_which_eV": {"zero-point": 0.0, "spin–orbit": -0.05}}, "the_ion's_relaxation_from_the_neutral's_structure_in_ωB97M-V_eV": 0.01, "the_orbital_that_is_emptied_in_ωB97M-V": {"percent_on": {"Rh 4d": 51, "Br 4p": 48}, "rms_radius_Å": 1.9, "without_that_electron_it_is_a": "doublet"}}, "attachment": {"vertical_electron_affinity": {"eV": {"ωB97M-V": 3.1, "PBE0-D3(BJ)": 2.99, "r²SCAN-D4": 2.85, "B2GP-PLYP-D3(BJ)": 2.7, "CCSD(T)": 2.93}, "agreement": "They agree on its sign, and span 0.40 eV (13% of ωB97M-V's).", "of_which_eV": {"spin–orbit": 0.03}}, "adiabatic_electron_affinity": {"eV": {"ωB97M-V": 4.2, "PBE0-D3(BJ)": 4.08, "r²SCAN-D4": 3.93, "B2GP-PLYP-D3(BJ)": 3.73, "CCSD(T)": 4.04}, "agreement": "They agree on its sign, and span 0.47 eV (11% of ωB97M-V's).", "of_which_eV": {"zero-point": 0.02, "spin–orbit": 0.07}}, "anion's_vertical_detachment_energy": {"eV": {"ωB97M-V": 4.82, "PBE0-D3(BJ)": 4.4, "r²SCAN-D4": 4.0, "B2GP-PLYP-D3(BJ)": 4.43, "CCSD(T)": 4.55}, "agreement": "They agree on its sign, and span 0.82 eV (17% of ωB97M-V's).", "of_which_eV": {"spin–orbit": 0.04}}, "the_ion's_relaxation_from_the_neutral's_structure_in_ωB97M-V_eV": -1.04, "the_extra_electron's_orbital_in_the_relaxed_anion_in_ωB97M-V": {"percent_on": {"Rh 4d": 72, "Br 4p": 28}, "rms_radius_Å": 1.7, "without_that_electron_it_is_a": "quintet"}}, "breaking": {"a_threshold_is": "The least energy that an electron has to bring, for two parts at rest in their lowest forms. An ion can appear later than that, since no barrier or rate of breaking is calculated, and attachment happens only at the molecule's resonances, which aren't calculated either. A negative threshold means that the step gives out energy. To break a bond into neutrals or an ion pair, an electron usually has to excite the molecule first, which can take several eV more than the energy given. Only the breaks that are listed were calculated, and another, such as one within a ligand or the loss of H2 or HX, may need less.", "breaks": [{"parts": [{"species": "RhBr2", "name": "rhodium dibromide", "spins": {"RhBr2": "quartet", "RhBr2⁺": "triplet", "RhBr2⁻": "triplet"}, "in_ωB97M-V_eV": {"adiabatic ionisation energy": 9.69, "adiabatic electron affinity": 3.55}}, {"species": "Br", "name": "bromine atom", "spins": {"Br": "doublet", "Br⁺": "triplet", "Br⁻": "singlet"}, "in_ωB97M-V_eV": {"adiabatic ionisation energy": 11.71, "adiabatic electron affinity": 3.23}}], "thresholds": [{"bond dissociation energy at 0 K": "RhBr3 → RhBr2 + Br", "eV": {"ωB97M-V": 1.57, "PBE0-D3(BJ)": 1.72, "r²SCAN-D4": 1.99, "B2GP-PLYP-D3(BJ)": 2.15, "CCSD(T)": 1.85}, "agreement": "They agree on its sign, and span 0.58 eV (37% of ωB97M-V's).", "of_which_eV": {"zero-point": -0.03, "spin–orbit": -0.2}}, {"dissociative ionisation": "e⁻ + RhBr3 → RhBr2⁺ + Br + 2 e⁻", "eV": {"ωB97M-V": 11.25, "PBE0-D3(BJ)": 11.26, "r²SCAN-D4": 11.35, "B2GP-PLYP-D3(BJ)": 11.64, "CCSD(T)": 11.34}, "agreement": "They agree on its sign, and span 0.39 eV (3% of ωB97M-V's).", "of_which_eV": {"zero-point": -0.02, "spin–orbit": -0.23}, "dissociation_energy_of_RhBr3⁺_into_these_in_ωB97M-V_eV": 1.52}, {"dissociative ionisation": "e⁻ + RhBr3 → RhBr2 + Br⁺ + 2 e⁻", "eV": {"ωB97M-V": 13.28, "PBE0-D3(BJ)": 13.47, "r²SCAN-D4": 13.81, "B2GP-PLYP-D3(BJ)": 13.82, "CCSD(T)": 13.52}, "agreement": "They agree on its sign, and span 0.54 eV (4% of ωB97M-V's).", "of_which_eV": {"zero-point": -0.03, "spin–orbit": -0.25}, "dissociation_energy_of_RhBr3⁺_into_these_in_ωB97M-V_eV": 3.54}, {"dissociative attachment": "e⁻ + RhBr3 → RhBr2⁻ + Br", "eV": {"ωB97M-V": -1.98, "PBE0-D3(BJ)": -1.59, "r²SCAN-D4": -1.27, "B2GP-PLYP-D3(BJ)": -1.44, "CCSD(T)": -1.69}, "agreement": "They agree on its sign, and span 0.71 eV (36% of ωB97M-V's).", "of_which_eV": {"zero-point": -0.04, "spin–orbit": -0.21}, "dissociation_energy_of_RhBr3⁻_into_these_in_ωB97M-V_eV": 2.22}, {"dissociative attachment": "e⁻ + RhBr3 → RhBr2 + Br⁻", "eV": {"ωB97M-V": -1.66, "PBE0-D3(BJ)": -1.54, "r²SCAN-D4": -1.33, "B2GP-PLYP-D3(BJ)": -1.08, "CCSD(T)": -1.41}, "agreement": "They agree on its sign, and span 0.58 eV (35% of ωB97M-V's).", "of_which_eV": {"zero-point": -0.03, "spin–orbit": -0.05}, "dissociation_energy_of_RhBr3⁻_into_these_in_ωB97M-V_eV": 2.53}, {"ion pair": "e⁻ + RhBr3 → RhBr2⁺ + Br⁻ + e⁻", "eV": {"ωB97M-V": 8.02, "PBE0-D3(BJ)": 7.99, "r²SCAN-D4": 8.03, "B2GP-PLYP-D3(BJ)": 8.41, "CCSD(T)": 8.08}, "agreement": "They agree on its sign, and span 0.42 eV (5% of ωB97M-V's).", "of_which_eV": {"zero-point": -0.02, "spin–orbit": -0.08}}]}], "notes": ["In ωB97M-V the lowest dissociative ionisation here is e⁻ + RhBr3 → RhBr2⁺ + Br + 2 e⁻, at 11.25 eV. It's the lowest in the other methods too.", "In ωB97M-V the lowest dissociative attachment here is e⁻ + RhBr3 → RhBr2⁻ + Br, at -1.98 eV. Another is lower in r²SCAN-D4."]}, "structures": [{"species": "RhBr3", "spin": "singlet", "spins_relaxed": ["singlet", "triplet", "quintet"], "electronic_energies_of_other_low_spins_over_this_one_eV": {"triplet": {"ωB97M-V": 0.15, "PBE0-D3(BJ)": -0.07, "r²SCAN-D4": -0.19, "B2GP-PLYP-D3(BJ)": 0.36}, "quintet": {"ωB97M-V": 0.4, "PBE0-D3(BJ)": 0.13, "r²SCAN-D4": -0.06, "B2GP-PLYP-D3(BJ)": 0.46}}, "in_ωB97X-D3(BJ)": {"parts": [{"part": "Rh", "count": 1, "Hirshfeld_charge_e": 0.37}, {"part": "Br", "count": 3, "distances_Å": {"Rh–Br": 2.288}, "Hirshfeld_charge_e": -0.12}], "angles_degrees": {"Br–Rh–Br": [101]}, "zero_point_energy_eV": 0.072, "harmonic_wavenumbers_cm⁻¹": "68 68 79 298 325 325", "atoms_Å": "Rh 0.000 0.000 0.000; Br 0.284 -0.761 -2.139; Br 2.127 0.669 0.513; Br -0.136 -1.969 1.157"}}, {"species": "RhBr3⁺", "spin": "quartet", "⟨S²⟩_in_ωB97M-V": 3.77, "spins_relaxed": ["doublet", "quartet", "sextet"], "electronic_energies_of_other_low_spins_over_this_one_eV": {"doublet": {"ωB97M-V": -0.06, "PBE0-D3(BJ)": 0.17, "r²SCAN-D4": 0.3, "B2GP-PLYP-D3(BJ)": 0.36}}, "starts_relaxed": {"by the learned potential": 54, "by DFT": 22}, "in_ωB97X-D3(BJ)": {"parts": [{"part": "Rh", "count": 1, "Hirshfeld_charge_e": 0.5, "Hirshfeld_spin": 1.57}, {"part": "Br", "count": 1, "distances_Å": {"Rh–Br": 2.225}, "Hirshfeld_charge_e": 0.22, "Hirshfeld_spin": 0.49}, {"part": "Br", "count": 2, "distances_Å": {"Rh–Br": 2.26}, "Hirshfeld_charge_e": 0.14, "Hirshfeld_spin": 0.47}], "angles_degrees": {"Br–Rh–Br": [106, 149]}, "zero_point_energy_eV": 0.075, "harmonic_wavenumbers_cm⁻¹": "64 68 79 268 347 380", "atoms_Å": "Rh 0.000 0.000 0.000; Br -0.551 -0.141 -2.151; Br 1.511 1.674 0.135; Br -1.206 -1.597 1.048"}}, {"species": "RhBr3⁻", "spin": "quartet", "⟨S²⟩_in_ωB97M-V": 3.76, "spins_relaxed": ["doublet", "quartet"], "electronic_energies_of_other_low_spins_over_this_one_eV": {"doublet": {"ωB97M-V": 0.08, "PBE0-D3(BJ)": 0.15, "r²SCAN-D4": 0.13, "B2GP-PLYP-D3(BJ)": 0.07}}, "starts_relaxed": {"by the learned potential": 36, "by DFT": 14}, "in_ωB97X-D3(BJ)": {"parts": [{"part": "Rh", "count": 1, "Hirshfeld_charge_e": 0.3, "Hirshfeld_spin": 2.36}, {"part": "Br", "count": 3, "distances_Å": {"Rh–Br": 2.464}, "Hirshfeld_charge_e": -0.43, "Hirshfeld_spin": 0.21}], "angles_degrees": {"Br–Rh–Br": [120]}, "zero_point_energy_eV": 0.052, "harmonic_wavenumbers_cm⁻¹": "49 50 62 188 245 246", "atoms_Å": "Rh 0.000 0.000 0.000; Br -0.663 -0.020 -2.373; Br 1.609 1.678 0.815; Br -0.935 -1.676 1.545"}}], "notes_on_the_results": {"doubts": ["The methods disagree on the spin of RhBr3: the triplet is lower in PBE0-D3(BJ) and r²SCAN-D4, by up to 0.19 eV. The relaxed RhBr3 is taken as the singlet in every method.", "The methods disagree on the spin of RhBr3: the quintet is lower in r²SCAN-D4, by up to 0.06 eV. The relaxed RhBr3 is taken as the singlet in every method.", "The methods disagree on the spin of RhBr3⁺: the doublet is lower in ωB97M-V, by up to 0.06 eV. The relaxed RhBr3⁺ is taken as the quartet in every method.", "The doublet of RhBr3⁻ lies too close to its quartet to be sure of its spin.", "The methods disagree on the spin of RhBr2⁺: the singlet is lower in B2GP-PLYP-D3(BJ), by up to 0.17 eV. The relaxed RhBr2⁺ is taken as the triplet in every method.", "The methods disagree on the spin of RhBr2⁺: the quintet is lower in PBE0-D3(BJ) and r²SCAN-D4, by up to 0.16 eV. The relaxed RhBr2⁺ is taken as the triplet in every method.", "In the reference determinant of B2GP-PLYP-D3(BJ), RhBr2⁺ is a mixture of spins (⟨S²⟩ is 2.22, against 2.00 for a pure triplet), which makes B2GP-PLYP-D3(BJ) less sure.", "In the reference determinant of B2GP-PLYP-D3(BJ), RhBr3⁺ at the neutral's structure is a mixture of spins (⟨S²⟩ is 1.26, against 0.75 for a pure doublet), which makes B2GP-PLYP-D3(BJ) less sure.", "In B2GP-PLYP-D3(BJ), RhBr3⁺ at the neutral's structure slid away from the electronic state that it started in.", "In the reference determinant of CCSD(T), RhBr3⁻ at the neutral's structure is a mixture of spins (⟨S²⟩ is 0.99, against 0.75 for a pure doublet), which makes CCSD(T) and B2GP-PLYP-D3(BJ) less sure.", "The lowest state of RhBr3 at the anion's structure differs from the anion's by more than one electron's orbital, so a spectrum's first strong band may be another's.", "With the spin–orbit shift, which the relaxation lacks, the relaxed RhBr3⁺ is 0.10 eV higher than at the neutral's structure, so it may not be the lowest form."]}, "run_times": ["ωB97X-D3(BJ) relaxations of a neutral species, with its vibrations, and its single points in four functionals and with spin–orbit coupling, and its ions at that structure, its Hartree–Fock orbitals and its dipole in small fields, in PySCF (4 atoms): 1,578 s on 8 vCPUs (AMD EPYC).", "CCSD(T) in a quadruple-zeta basis, in PySCF, 6 runs (4 atoms): 320 to 1,522 s each on 16 vCPUs (AMD EPYC, Intel Xeon).", "search over the ions' shapes, conformers and spins, with the learned potential OrbMol-v2, 2 runs (3 to 4 atoms): 22 to 39 s each on 4 vCPUs (AMD EPYC).", "ωB97X-D3(BJ) relaxations of a cation, with its vibrations, and its single points in four functionals and with spin–orbit coupling, in PySCF (4 atoms): 3,077 s on 8 vCPUs (Intel Xeon).", "ωB97X-D3(BJ) relaxations of an anion, with its vibrations, and its single points in four functionals and with spin–orbit coupling, in PySCF (4 atoms): 2,374 s on 8 vCPUs (Intel Xeon).", "ωB97X-D3(BJ) relaxations of a cation, with its vibrations, and its single points in four functionals and with spin–orbit coupling, in PySCF, 3 runs (1 to 4 atoms): 17 to 1,545 s each on 4 vCPUs (AMD EPYC).", "ωB97X-D3(BJ) relaxations of a neutral species, with its vibrations, and its single points in four functionals and with spin–orbit coupling, and its ions at that structure, its Hartree–Fock orbitals and its dipole in small fields, in PySCF, 2 runs (1 to 3 atoms): 18 to 802 s each on 4 vCPUs (AMD EPYC).", "CCSD(T) in a quadruple-zeta basis, in PySCF, 6 runs (3 atoms): 340 to 726 s each on 8 vCPUs (AMD EPYC, Intel Xeon).", "ωB97X-D3(BJ) relaxations of an anion, with its vibrations, and its single points in four functionals and with spin–orbit coupling, in PySCF, 2 runs (1 to 3 atoms): 22 to 1,534 s each on 4 vCPUs (AMD EPYC).", "CCSD(T) in a quadruple-zeta basis, in PySCF, 3 runs (1 atoms): 13 to 16 s each on 4 vCPUs (AMD EPYC)."]}